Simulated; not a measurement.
{"formula": "RhGeSbO6", "space_group": "P-31c", "property": "effective masses", "method": {"name": "r²SCAN without spin–orbit coupling or phonons, as the bare bands' conductivity masses, averaged over each edge's carriers at 300 K", "program": "The DFT code and BoltzTraP2 26.3.1", "known_error": "We have no test on the edges of a gap that may lie between d levels, whose masses depend strongly on the functional."}, "notes": ["A carrier's mass is the harmonic mean over directions.", "The distance to the next band is the least at one k-point, among the states within 0.1 eV of the edge.", "Spin–orbit coupling on its heavy atoms can change the masses markedly.", "Coordinates of k are in the reciprocal axes of the conventional cell.", "The remaining notes are on the crystal's structure and ground state.", "In our tests on compounds of Rh, Ir, Pd, Pt or Au with oxygen or a halogen, the gap in r²SCAN was typically 30 to 50% narrower than HSE06's, which may itself be too wide."], "caution": "Some of these results are doubtful; see the notes after them.", "structure": {"cell": {"a": 5.024, "c": 8.596}, "sites": [["Rh", "2b", 0, 0, 0], ["Ge", "2c", "1/3", "2/3", 0.25], ["Sb", "2d", "2/3", "1/3", 0.25], ["O", "12i", 0.0133, 0.3553, 0.1297]], "relaxed_in": "r²SCAN", "starting_structure": "a calculated one from the Alexandria database"}, "values": {"electron_mass_mₑ": 1.2, "electron_masses_by_direction_mₑ": {"in the ab plane": 1.5, "along c": 0.82}, "electron_density_of_states_mass_mₑ": 4.6, "effective_density_of_conduction_states_at_300_K_per_cm3": 2.5e+20, "conduction_bottom_at": "M", "distance_to_the_next_conduction_band_eV": 0.01, "hole_mass_mₑ": 2.7, "hole_masses_by_direction_mₑ": {"in the ab plane": 4.0, "along c": 1.7}, "hole_density_of_states_mass_mₑ": 4.5, "effective_density_of_valence_states_at_300_K_per_cm3": 2.4e+20, "valence_top_at": "near k = (0.66, −0.33, 0.13)", "distance_to_the_next_valence_band_eV": 0.29}, "ground_state": {"method": "r²SCAN", "program": "dft", "energy_above_hull_meV_per_atom": 93, "magnetic_order": "none"}, "notes_on_the_results": {"notes": ["The gap of these bands, 1.33 eV, is well under HSE06's with spin–orbit coupling, 2.82, but HSE06 can overstate the gaps of such compounds, so either may be the nearer."]}, "run_times": {"this_property": ["r²SCAN single point with band energies, 2 runs (18 atoms, 75 k-points): 7 s (bands at 2 k-points) and 13 s (bands at 40 k-points) on 4 vCPUs (AMD EPYC).", "r²SCAN single point with band energies, 4 runs (18 atoms, 75 k-points): from 9 s (bands at 231 k-points) to 23 s (bands at 320 k-points) on 16 vCPUs (AMD EPYC), summing to 64 s.", "BoltzTraP2, band interpolation and Boltzmann transport (18 atoms, 4 bands, 492 irreducible k-points): 7 s on 4 vCPUs (AMD EPYC).", "Together these used 19 vCPU-minutes."]}}